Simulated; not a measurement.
{"formula": "TiMnRuGe", "space_group": "I-4m2", "property": "magnetic ground state among collinear orders", "method": {"name": "r²SCAN", "program": "dft", "known_error": "On metals of V to Ni other than oxides and halides in our tests, it told rightly whether a magnet has a net moment or is an antiferromagnet in 82 of 96, made strong magnets' net moments 14% too large on average, and gave moments to 13 of 22 that have no magnetic order. Its competing phases and elements may have used any of our builds. Put on one zero, their energies agreed within 0.13 meV per atom in nine of ten, but about one magnetic run in fifty ended in another state."}, "notes": ["The moments are spins alone, and a site's is that within a sphere whose radius is about 0.4 of its atom's shortest bond.", "Plain r²SCAN's moments in the antiferromagnetic metals that we tested were about right where the measured ones are large, but 1 to 2 μB too high where those are about 2 μB or less. Plain r²SCAN also gives moments, small or large, to many metals that have no magnetic order."], "caution": "Some of these results are doubtful; see the notes after them.", "values": {"magnetic_order": "antiferromagnetic", "kind_of_order_is_decided_in_this_method": true, "net_moment_μB_per_formula_unit": 0.0, "site_moments_μB": {"Mn": [3.33, -3.33]}, "list_of_orders": [{"order": "the ground state's order (spins opposed in 2/3 of the Mn–Mn pairs at 4.33 Å)", "energy_meV_per_magnetic_atom": -224}, {"order": "spins opposed in half of the Mn–Mn pairs at 4.33 Å", "energy_meV_per_magnetic_atom": -177}, {"order": "parallel spins on Mn with Ti opposed", "energy_meV_per_magnetic_atom": 0}]}, "structure": {"cell": {"a": 4.039, "c": 6.879}, "sites": [["Ti", "2a", 0, 0, 0], ["Mn", "2c", 0, 0.5, 0.25], ["Ru", "2d", 0, 0.5, 0.75], ["Ge", "2b", 0, 0, 0.5]], "relaxed_in": "r²SCAN", "starting_structure": "a calculated one from the Open Quantum Materials Database"}, "ground_state": {"method": "r²SCAN", "program": "dft", "energy_above_hull_meV_per_atom": 150}, "notes_on_the_results": {"notes": ["By their coarse meshes of k-points, the list's energies can be several meV off.", "The crystal's relaxation began in space group F-43m with 4 atoms in the primitive cell, and didn't keep that symmetry.", "Spins are parallel out to 4.04 Å, and opposed in all of the Mn–Mn pairs at 4.47 Å and in none at 5.71 Å. The spins form alternating (001) layers, 3.4 Å apart. In the usual cubic axes of the undistorted crystal, they are (100) layers.", "This is the lowest state found from 14 collinear starts. The list's distances and energies, per Mn, are from rougher runs with fewer k-points, on one structure from earlier in the search, far from the final one. With the two compared states relaxed and with the full k-points, this state lies 83 meV per Mn below parallel spins."]}}